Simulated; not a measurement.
{"material": "amorphous Al₀.₅Si₀.₅O₁.₂₇N₀.₃₂ on GaN", "family": "amorphous insulators on GaN and silicon carbide", "design": {"channel": "GaN", "host": "Al", "guest": "Si", "share": 0.5, "nitrogen": 0.2}, "what": "one cell of amorphous Al₀.₅Si₀.₅O₁.₂₇N₀.₃₂", "formula": "Al24N16O60Si24", "method": "Quenched from the melt with the learned potential PET-MAD, which also gave the vibrations, and relaxed with its cell in r²SCAN (our DFT code). The gap with vibrations is from one snapshot, so its difference from the gap at rest is noisy. A gap is at Γ. It passes over one filled level for every 20 anions, and up to as many empty ones that are spread over fewer than ten atoms. The optical permittivity is from r²SCAN in VASP.", "check_against_measurements": {"summary": "Barriers for holes were compared with 18 photoemission values from three groups, mostly of simple oxides on GaN. A change of insulator within one group's values was 0.63 eV off, against 1.03 eV for predicting no change, but among the metal oxides alone it was hardly better than predicting no change. Barriers for electrons failed the same check (1.6 eV off, no better than no change), and oxynitrides, the interface's own dipole and the other properties are unchecked.", "properties": {"barrier for holes": {"bar": "missed, with an error in a change of 0.63 eV, where 0.5 was allowed and predicting no change gives 1.03", "least_change_taken_as_resolved": "0.65 eV"}}, "failed": {"barrier for electrons": "an error in a change of 1.63 eV, against a bar of 0.50 and 1.60 for predicting no change"}}, "known_limit": "Against 12 measured cases on GaN and SiC, ten of this method's conduction edges were within about 0.8 eV, as often high as low. MgO's was about 3 eV too low, and that of an oxide of Al and Ti 1.5 eV too high. So a change in the barrier for electrons between insulators was no better than predicting none.", "caveats": ["By our own rule, a cell is partly crystallised if its cations' strongest Bragg peak is over half a perfect crystal's. Glassy ones have 0.15 to 0.4 of it, and some lie between.", "The hybrid's gaps of these glasses can miss those of real films by about 2 eV either way. Silica's is 9.9 eV against a measured 8.9 (Afanas'ev and Stesmans, 2000), and MgO's barriers on GaN are 2.3 eV for holes and 0.1 for electrons, against a measured 1.2 and 2.8 (Supardan and colleagues, 2019)."], "quench_ps": 13.8, "partly_crystallised": false, "density_g_cm3": 2.429, "optical_permittivity_zz": 2.488, "gap_ev": {"r2scan": 4.006, "hse06": 4.968, "dielectric_dependent_pbe0": 7.115, "dielectric_dependent_pbe0_with_vibrations": 6.498}, "cations": {"Al": {"anions_around": 4.417, "median_bond_angstrom": 1.828}, "Si": {"anions_around": 4.0, "median_bond_angstrom": 1.659}}, "largest_force_left_ev_angstrom": 0.036, "structure_from_learned_potential": {"lattice_angstrom": [[11.986, 0.0, 0.0], [0.0, 11.986, 0.0], [0.0, 0.0, 11.986]], "sites_fractional": [["O", 0.6457, 0.4535, 0.8277], ["O", 0.9177, 0.7559, 0.7327], ["N", 0.5717, 0.7855, 0.0145], ["O", 0.1896, 0.7824, 0.2418], ["N", 0.027, 0.4936, 0.575], ["O", 0.5415, 0.2224, 0.8811], ["O", 0.2552, 0.4687, 0.5299], ["Si", 0.1459, 0.4216, 0.5945], ["N", 0.8145, 0.9335, 0.2151], ["O", 0.8286, 0.3607, 0.6761], ["O", 0.3999, 0.3733, 0.7608], ["N", 0.7091, 0.8467, 0.3658], ["N", 0.1498, 0.1789, 0.0478], ["N", 0.4536, 0.423, 0.2247], ["Al", 0.252, 0.8886, 0.9083], ["O", 0.5929, 0.2942, 0.3198], ["Si", 0.5251, 0.6497, 0.0246], ["Al", 0.9963, 0.1918, 0.029], ["Si", 0.2158, 0.138, 0.928], ["Si", 0.0148, 0.5719, 0.4587], ["O", 0.0195, 0.1579, 0.6887], ["Si", 0.2753, 0.3209, 0.7703], ["Si", 0.1409, 0.8749, 0.1547], ["Al", 0.5356, 0.3587, 0.7998], ["Si", 0.588, 0.1511, 0.7682], ["Si", 0.5284, 0.3097, 0.1945], ["Al", 0.9358, 0.2994, 0.2385], ["O", 0.4947, 0.2025, 0.1265], ["O", 0.9455, 0.9582, 0.7681], ["Al", 0.9558, 0.4656, 0.0384], ["Al", 0.1115, 0.5054, 0.1922], ["Al", 0.8882, 0.9494, 0.0889], ["O", 0.8139, 0.9003, 0.9745], ["O", 0.0045, 0.0523, 0.3589], ["Si", 0.6944, 0.9651, 0.2786], ["Si", 0.6672, 0.8169, 0.4983], ["Al", 0.9529, 0.7118, 0.0807], ["N", 0.5202, 0.9987, 0.9888], ["O", 0.8158, 0.2777, 0.3171], ["O", 0.7416, 0.6695, 0.8921], ["Si", 0.9984, 0.0829, 0.7997], ["O", 0.1196, 0.2956, 0.5471], ["Al", 0.8613, 0.4982, 0.5914], ["N", 0.3931, 0.8495, 0.8548], ["Si", 0.5172, 0.8993, 0.0936], ["O", 0.0922, 0.5559, 0.3399], ["Al", 0.8041, 0.4277, 0.8094], ["N", 0.2175, 0.4209, 0.107], ["O", 0.9038, 0.5043, 0.895], ["N", 0.505, 0.5185, 0.4668], ["Si", 0.7878, 0.169, 0.8948], ["Al", 0.8767, 0.642, 0.8326], ["O", 0.8048, 0.458, 0.0818], ["Al", 0.7076, 0.3233, 0.6011], ["Al", 0.1969, 0.6711, 0.3467], ["O", 0.5663, 0.5936, 0.6724], ["O", 0.0396, 0.3502, 0.9885], ["O", 0.5518, 0.8695, 0.5459], ["O", 0.8835, 0.2556, 0.1059], ["Si", 0.0652, 0.9988, 0.4679], ["O", 0.3125, 0.6707, 0.4275], ["O", 0.1522, 0.9982, 0.2047], ["Al", 0.0017, 0.8271, 0.8346], ["Si", 0.8242, 0.8061, 0.2762], ["O", 0.0332, 0.5905, 0.0894], ["O", 0.1193, 0.0726, 0.8532], ["O", 0.4021, 0.6251, 0.0777], ["O", 0.5902, 0.9548, 0.1926], ["Al", 0.3099, 0.7368, 0.1461], ["Al", 0.8834, 0.8776, 0.6523], ["O", 0.1478, 0.0788, 0.5359], ["O", 0.1301, 0.8904, 0.4133], ["O", 0.8356, 0.7149, 0.1726], ["O", 0.7039, 0.4645, 0.5473], ["O", 0.9863, 0.4265, 0.1944], ["Si", 0.6912, 0.4895, 0.1473], ["O", 0.2488, 0.2067, 0.6941], ["O", 0.6399, 0.3572, 0.1188], ["Al", 0.5952, 0.9124, 0.6791], ["O", 0.5979, 0.2687, 0.6916], ["Si", 0.1359, 0.1843, 0.6197], ["N", 0.9716, 0.9111, 0.5367], ["O", 0.7028, 0.226, 0.4986], ["Si", 0.0213, 0.8141, 0.447], ["O", 0.8043, 0.5637, 0.7211], ["O", 0.6157, 0.5671, 0.0706], ["O", 0.2235, 0.8331, 0.051], ["Si", 0.6095, 0.5683, 0.5482], ["O", 0.72, 0.1187, 0.7893], ["Si", 0.5101, 0.7815, 0.8688], ["O", 0.0557, 0.219, 0.25], ["N", 0.9195, 0.133, 0.905], ["Al", 0.56, 0.1406, 0.0136], ["N", 0.5153, 0.0341, 0.7495], ["O", 0.9523, 0.7269, 0.9339], ["Si", 0.1739, 0.3195, 0.0196], ["O", 0.8808, 0.5772, 0.4609], ["O", 0.9707, 0.0662, 0.1226], ["N", 0.6218, 0.8214, 0.7972], ["O", 0.7847, 0.3083, 0.9007], ["N", 0.3104, 0.0359, 0.9124], ["O", 0.6729, 0.6817, 0.5075], ["O", 0.7096, 0.1614, 0.0121], ["O", 0.5132, 0.6389, 0.8847], ["Al", 0.3604, 0.5532, 0.4868], ["Al", 0.3402, 0.4939, 0.1531], ["O", 0.6745, 0.5105, 0.276], ["Si", 0.4362, 0.9899, 0.87], ["Al", 0.5522, 0.4584, 0.3396], ["O", 0.4129, 0.8395, 0.1538], ["Al", 0.7113, 0.8115, 0.9269], ["O", 0.1401, 0.8406, 0.8376], ["N", 0.2512, 0.2782, 0.9018], ["Si", 0.7072, 0.2187, 0.3664], ["O", 0.2569, 0.6019, 0.2167], ["O", 0.9375, 0.7816, 0.347], ["O", 0.0805, 0.6957, 0.4767], ["Si", 0.0516, 0.0868, 0.235], ["Al", 0.6474, 0.6022, 0.7925], ["O", 0.6854, 0.0905, 0.3297], ["O", 0.1838, 0.4112, 0.7256], ["Al", 0.7629, 0.3076, 0.0502], ["O", 0.0123, 0.8489, 0.1114], ["O", 0.7418, 0.881, 0.6067]]}, "structure_after_r2scan": {"lattice_angstrom": [[11.811, -0.253, 0.176], [-0.253, 12.141, -0.085], [0.176, -0.085, 11.957]], "sites_fractional": [["O", 0.6439, 0.4474, 0.831], ["O", 0.9044, 0.7661, 0.7453], ["N", 0.5784, 0.788, 0.0185], ["O", 0.1864, 0.7775, 0.2441], ["N", 0.0277, 0.5043, 0.5831], ["O", 0.5344, 0.2174, 0.8828], ["O", 0.2566, 0.4828, 0.5381], ["Si", 0.144, 0.4313, 0.6006], ["N", 0.8075, 0.9205, 0.2039], ["O", 0.8261, 0.3612, 0.6732], ["O", 0.403, 0.3787, 0.7534], ["N", 0.7061, 0.8464, 0.3667], ["N", 0.15, 0.179, 0.0436], ["N", 0.4527, 0.4213, 0.2314], ["Al", 0.2439, 0.8859, 0.9139], ["O", 0.5914, 0.2891, 0.3189], ["Si", 0.535, 0.651, 0.0288], ["Al", 0.9956, 0.1915, 0.0252], ["Si", 0.2177, 0.138, 0.9217], ["Si", 0.0169, 0.5717, 0.4615], ["O", 0.0131, 0.1655, 0.6798], ["Si", 0.2748, 0.3248, 0.7644], ["Si", 0.1433, 0.8692, 0.1582], ["Al", 0.5318, 0.3511, 0.8026], ["Si", 0.5846, 0.1477, 0.7687], ["Si", 0.5247, 0.3091, 0.1986], ["Al", 0.9392, 0.2963, 0.2373], ["O", 0.4865, 0.2032, 0.1294], ["O", 0.9398, 0.9684, 0.7618], ["Al", 0.9643, 0.4633, 0.0336], ["Al", 0.117, 0.504, 0.1911], ["Al", 0.8978, 0.94, 0.0867], ["O", 0.8425, 0.8911, 0.9571], ["O", 0.0023, 0.0466, 0.3487], ["Si", 0.6941, 0.9617, 0.2785], ["Si", 0.6668, 0.8141, 0.5015], ["Al", 0.9549, 0.7018, 0.085], ["N", 0.5158, 0.9966, 0.9927], ["O", 0.8162, 0.2804, 0.3185], ["O", 0.7397, 0.6673, 0.8914], ["Si", 0.9971, 0.0905, 0.7914], ["O", 0.115, 0.3091, 0.544], ["Al", 0.8613, 0.4973, 0.5942], ["N", 0.3895, 0.8434, 0.8629], ["Si", 0.5173, 0.8996, 0.0964], ["O", 0.0954, 0.549, 0.3444], ["Al", 0.8059, 0.425, 0.8097], ["N", 0.2235, 0.4202, 0.1036], ["O", 0.9086, 0.5019, 0.8925], ["N", 0.5074, 0.5255, 0.4686], ["Si", 0.7862, 0.1717, 0.8936], ["Al", 0.8801, 0.6388, 0.835], ["O", 0.8111, 0.4557, 0.0816], ["Al", 0.7032, 0.3231, 0.5994], ["Al", 0.1981, 0.6697, 0.348], ["O", 0.5697, 0.5952, 0.677], ["O", 0.0447, 0.3475, 0.9841], ["O", 0.5475, 0.8555, 0.5535], ["O", 0.8824, 0.2513, 0.1062], ["Si", 0.0629, 0.0025, 0.4594], ["O", 0.3189, 0.6745, 0.4208], ["O", 0.1553, 0.9964, 0.1959], ["Al", 0.9705, 0.8438, 0.8582], ["Si", 0.8195, 0.8011, 0.2749], ["O", 0.0399, 0.588, 0.0909], ["O", 0.1223, 0.0889, 0.8356], ["O", 0.4101, 0.6233, 0.0852], ["O", 0.5873, 0.958, 0.1965], ["Al", 0.3093, 0.7315, 0.1459], ["Al", 0.8836, 0.8798, 0.6538], ["O", 0.1425, 0.0935, 0.5206], ["O", 0.1328, 0.8982, 0.4058], ["O", 0.8322, 0.7044, 0.176], ["O", 0.7006, 0.4634, 0.5514], ["O", 0.9912, 0.4221, 0.1909], ["Si", 0.696, 0.4909, 0.1464], ["O", 0.2473, 0.2179, 0.6791], ["O", 0.6383, 0.3591, 0.1184], ["Al", 0.5952, 0.9093, 0.6819], ["O", 0.594, 0.2632, 0.6932], ["Si", 0.1315, 0.196, 0.6085], ["N", 0.9728, 0.9107, 0.5336], ["O", 0.6951, 0.2255, 0.4974], ["Si", 0.0226, 0.8169, 0.4408], ["O", 0.806, 0.5603, 0.7248], ["O", 0.6231, 0.568, 0.0714], ["O", 0.2256, 0.8236, 0.0538], ["Si", 0.6136, 0.5697, 0.5515], ["O", 0.7183, 0.1229, 0.7875], ["Si", 0.5099, 0.7807, 0.874], ["O", 0.0573, 0.2169, 0.2478], ["N", 0.9181, 0.1364, 0.9012], ["Al", 0.552, 0.1399, 0.0165], ["N", 0.5136, 0.0282, 0.7509], ["O", 0.9524, 0.716, 0.9401], ["Si", 0.1797, 0.3186, 0.0155], ["O", 0.8816, 0.5711, 0.4625], ["O", 0.9714, 0.063, 0.1172], ["N", 0.6237, 0.8283, 0.8027], ["O", 0.7861, 0.3088, 0.902], ["N", 0.3065, 0.0327, 0.9107], ["O", 0.6836, 0.6821, 0.5108], ["O", 0.7041, 0.1628, 0.0116], ["O", 0.5148, 0.6393, 0.8897], ["Al", 0.3642, 0.5651, 0.4882], ["Al", 0.3458, 0.4932, 0.1564], ["O", 0.6794, 0.5116, 0.2762], ["Si", 0.4338, 0.9843, 0.8734], ["Al", 0.5533, 0.462, 0.3419], ["O", 0.4121, 0.8361, 0.1583], ["Al", 0.7184, 0.809, 0.9204], ["O", 0.1119, 0.8667, 0.8668], ["N", 0.2585, 0.2773, 0.8959], ["Si", 0.7043, 0.2168, 0.3649], ["O", 0.2554, 0.5997, 0.2159], ["O", 0.9343, 0.7831, 0.3446], ["O", 0.0814, 0.7009, 0.4678], ["Si", 0.0559, 0.0865, 0.2259], ["Al", 0.6481, 0.5927, 0.7959], ["O", 0.6927, 0.0876, 0.3287], ["O", 0.1804, 0.4128, 0.7306], ["Al", 0.7639, 0.3065, 0.0532], ["O", 0.0124, 0.8417, 0.1173], ["O", 0.7412, 0.8845, 0.606]]}, "run_times": ["r²SCAN and HSE06 on the channel's crystal in our DFT code (4 atoms): 11 s on 16 vCPUs (Intel Xeon).", "melt, quench and vibrations of the glass with PET-MAD, 6 runs (124 atoms): 2,225 to 3,241 s each on 4 vCPUs (AMD EPYC).", "r²SCAN relaxation of the glass in our DFT code, 6 runs (124 atoms): 115 to 308 s each on 16 vCPUs (AMD EPYC, Intel Xeon).", "levels of the glass in our DFT code, once with HSE06 and twice with dielectric-dependent PBE0, 6 runs (124 atoms): 202 to 381 s each on 16 vCPUs (AMD EPYC, Intel Xeon).", "melt and quench of the insulator on the channel with PET-MAD, 10 runs (306 atoms): 886 to 4,164 s each on 16 vCPUs (AMD EPYC, Intel Xeon).", "r²SCAN relaxation of the stack in our DFT code, 10 runs (396 atoms): 277 to 1,438 s each on 16 vCPUs (AMD EPYC, Intel Xeon)."]}